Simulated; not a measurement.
{"formula": "Rb2CaNiF6", "space_group": "Fm-3m", "property": "relaxed structure and formation energy", "method": {"name": "r²SCAN+U (U = 2.4 eV on Ni)", "program": "dft", "known_error": "On oxides and halides with a U in our tests, it missed measured formation enthalpies by 0.03 eV per atom and volumes by 1% on average. Its competing phases and elements may have used any of our builds. Put on one zero, their energies agreed within 0.13 meV per atom in nine of ten, but about one magnetic run in fifty ended in another state."}, "notes": ["A learned potential took the relaxation's first steps, and DFT finished it. No distortion of lower symmetry was looked for, except any that an order of spins or orbitals brings, so the crystal may be unstable against one.", "The hull is built from a list of measured and predicted phases of these elements, in the same method. Most of those were relaxed by a learned potential and then loosely by DFT, which in a few left the potential's cell as it was.", "The energies of the metals with a U, and of O₂, F₂ and Cl₂, each have a shift that is fitted to measured formation enthalpies.", "In our tests on fluorides of Cr and Co, the method favoured the metal's higher valence by about 0.2 eV per metal atom, which bears on the energy above the hull.", "The formation energy is relative to bcc Rb, fcc Ca, Ni's fitted energy and F₂'s fitted energy.", "Our list of phases has no other structure of this formula, so none was compared.", "Its gap is called direct or indirect in the zone of the magnetic cell, which is twice as large as the crystal's primitive cell and folds its bands.", "In our tests on five chlorides and bromides, the gap in r²SCAN with a U was up to 1.5 eV too narrow. We have tested no fluoride, whose gap may be several eV too narrow.", "r²SCAN+U can choose the wrong magnetic order, or give one to a crystal that really has none."], "caution": "Some of these results are doubtful; see the notes after them.", "structure": {"cell": {"a": 8.501}, "sites": [["Rb", "8c", 0.25, 0.25, 0.25], ["Ca", "4a", 0, 0, 0], ["Ni", "4b", 0.5, 0.5, 0.5], ["F", "24e", 0.2624, 0, 0]], "relaxed_in": "r²SCAN+U (U = 2.4 eV on Ni)", "before_relaxation": {"source": "a calculated one from the Alexandria database", "space_group": "Fm-3m", "cell": {"a": 8.615}, "sites": [["Rb", "8c", 0.25, 0.25, 0.25], ["Ca", "4a", 0, 0, 0], ["Ni", "4b", 0.5, 0.5, 0.5], ["F", "24e", 0.2621, 0, 0]]}}, "values": {"formation_energy_eV_per_atom": -3.202, "energy_above_hull_meV_per_atom": 0, "band_gap_eV": 5.57, "gap_is_direct": true, "least_direct_gap_eV": 5.57, "density_g_per_cm3": 4.15, "volume_Å3_per_atom": 15.36, "magnetic_order": "antiferromagnetic", "kind_of_order_is_decided_in_this_method": false, "net_moment_μB_per_formula_unit": 0.0, "dimensions_of_bonding": 3, "is_polar": false, "nearest_neighbours_Å": {"Ni–F": 2.02, "Ca–F": 2.23, "Rb–F": 3.01}, "neighbours": {"Rb": "12 F at 3.01 Å [RbF₁₂ cuboctahedron]", "Ca": "6 F at 2.23 Å [CaF₆ octahedron]", "Ni": "6 F at 2.02 Å [NiF₆ octahedron]", "F": "1 Ni at 2.02 Å, 1 Ca at 2.23 Å and 4 Rb at 3.01 Å"}, "shortest_distances_of_other_pairs_Å": {"Rb–Ca": 3.68, "Rb–Ni": 3.68}, "lowest_mixture_of_other_formulas": [{"formula": "Rb2NiF4", "space_group": "I4/mmm", "share_of_atoms": 0.7, "formation_energy_eV_per_atom": -2.741, "structure_is_from": "the Materials Project"}, {"formula": "CaF2", "space_group": "Fm-3m", "share_of_atoms": 0.3, "formation_energy_eV_per_atom": -4.259, "structure_is_from": "the Materials Project"}], "energy_above_that_mixture_meV_per_atom": -5}, "notes_on_the_results": {"notes": ["The lowest orders that were compared lie within 1 meV per magnetic atom of each other, so in this method the crystal would order only below about 10 K, if at all, unless other pairs of spins couple more strongly.", "Through its 6 F, Ca shares corners with 6 Ni. Through its 6 F, Ni shares corners with 6 Ca. That count leaves out Rb.", "The relaxed crystal is itself among the listed phases, one from Alexandria.", "The magnetic order is undecided, since the lowest states are too close to rank with confidence.", "The gap depends on the order: in r²SCAN+U and on the same k-points, another state, with a net moment of 2.0 μB per formula unit, has a gap that is 0.10 eV narrower.", "Occupations of the d shells' natural orbitals, out of 1 for each spin, with U = 2.4 eV on Ni: Ni, majority 1.00 × 5 and minority 1.00 × 3, 0.10 × 2."]}, "run_times": {"relaxation_and_ground_state": ["The learned potential PET-OMat, first guess at the structure, which DFT may not use (10 atoms): 8 s on 4 vCPUs (AMD EPYC).", "r²SCAN+U single point, 6 runs: from 5 s (10 atoms, 4×4×4 k-mesh, light settings) to 15 s (20 atoms, 32 k-points, spin-polarised, light settings) on 4 vCPUs (AMD EPYC), summing to 57 s.", "r²SCAN+U single point (20 atoms, 108 k-points, spin-polarised): 11 s on 16 vCPUs (AMD EPYC).", "r²SCAN+U relaxation (10 atoms, 4×4×4 k-mesh, spin-polarised, 5 steps): 15 s on 4 vCPUs (AMD EPYC).", "r²SCAN+U single point with band energies, 2 runs (20 atoms, 108 k-points, spin-polarised): 20 s (bands at 40 k-points) and 22 s (bands at 33 k-points) on 16 vCPUs (AMD EPYC).", "Together these used 19 vCPU-minutes."]}}